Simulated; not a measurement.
{"formula": "CaRuO3", "space_group": "Cmcm", "property": "orbital make-up of the electronic states", "method": {"name": "r²SCAN, with Löwdin's projections of the states", "program": "our DFT code", "known_error": "In our tests on 61 crystals, our DFT code and VASP agreed within 0.05 eV on a centre and 1 point on a share nine times in ten, but another choice of orbitals often changes a share by 10 to 60% of itself, and typically moves a centre by 0.1 eV, or by 0.3 for an early metal's d and 0.7 for a metal's p."}, "notes": ["Our DFT code projects the states on free atoms' orbitals, made orthogonal by Löwdin's method, and our own script averages over energy, so counts and shares are approximate.", "A shell's centre is the mean energy of the middle 80% of its filled states, over all its element's atoms, and its marks are the means around their 10% and 90% points. Its count includes its share of the bonds, so a formally empty shell has one too.", "What a shell has below the lowest energy that is counted, as in the 2s bands of N, O and F, is left out, so its count can be short.", "Energies are from the valence-band top, and states are counted down to −12 eV. A shell may have gaps between its marks, so its centre is a mean and needn't be a level. Weight in a distant band can pull a mark far out, and the centre too.", "The shares of the highest filled and the lowest empty state are means over any states that are degenerate with them. Those within 0.3 eV can differ, since a flatter band nearby can outweigh that state.", "The rest of the states lies in shells that aren't named, such as most elements' outer s, or in no orbital, as between the atoms. Most metals' empty p shells aren't projected on, so their neighbours' counts and shares take in part of that weight.", "The empty d shell of Ca is projected on for the shares, and not for the counts.", "The d shell of Ca is wide enough to take in part of the neighbours' states, so its weight in the filled states can be too high.", "The remaining notes are on the crystal's structure and ground state.", "r²SCAN can choose the wrong magnetic order, or give one to a crystal that really has none."], "caution": "The crystal's structure or ground state is in some doubt; see the notes after the results.", "structure": {"cell": {"a": 3.132, "b": 9.772, "c": 7.289}, "sites": [["Ca", "4c", 0, 0.2499, 0.25], ["Ru", "4a", 0, 0, 0], ["O", "4c", 0, 0.929, 0.25], ["O", "8f", 0, 0.3728, 0.5514]], "relaxed_in": "r²SCAN", "starting_structure": "a calculated one from the Alexandria database"}, "values": {"filled_shells": {"Ru 4d": {"electrons_per_atom": 5.9, "centre_eV": -3.58, "lower_mark_eV": -6.6, "upper_mark_eV": -0.5}, "O 2p": {"electrons_per_atom": 5.0, "centre_eV": -4.06, "lower_mark_eV": -6.4, "upper_mark_eV": -1.7}}, "shares_within_0.3_eV_of_the_valence_band_top_percent": {"Ru 4d": 65, "O 2p": 31, "Ca 3d": 2, "the rest": 2}, "shares_within_0.3_eV_of_the_conduction_band_bottom_percent": {"Ru 4d": 71, "O 2p": 26, "Ca 3d": 1, "the rest": 3}, "shares_of_the_highest_filled_state_percent": {"Ru 4d": 65, "O 2p": 31, "Ca 3d": 2, "the rest": 2}, "shares_of_the_lowest_empty_state_percent": {"Ru 4d": 73, "O 2p": 23, "Ca 3d": 1, "the rest": 4}}, "ground_state": {"method": "r²SCAN", "program": "our DFT code", "energy_above_hull_meV_per_atom": 0, "magnetic_order": "antiferromagnetic"}, "notes_on_the_results": {"notes": ["The remaining notes are on the crystal's structure and ground state.", "Without a U, the gap in r²SCAN of a compound with moments on an open d shell can be several times too narrow.", "The ground state leaves out spin–orbit coupling, which is strong on Ru, and can change or remove the moments, and with them the order and any gap."]}, "run_times": {"this_property": ["Our DFT code, r²SCAN single point with density of states, 2 runs (20 atoms, 120 k-points, 960-point k-mesh for the density of states, spin-polarised): 48 to 61 s each on 16 vCPUs (AMD EPYC).", "Of these, the runs added for the analysis of the shells (methods run: r²SCAN) used 13 vCPU-minutes.", "Of these, the runs added for the analysis of the band edges (methods run: r²SCAN) used 16 vCPU-minutes.", "A calculation may also rest on runs that weren't added for it."]}}